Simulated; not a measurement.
{"formula": "Ti3Rh2Pt", "space_group": "Cmmm", "property": "surface energy and work function", "of": {"face": "(1 1 0)", "termination": "half a plane of Pt, with Ti at 0.65 Å beneath it as cut"}, "method": {"name": "r²SCAN on a slab", "program": "dft", "known_error": "In our r²SCAN tests on four faces of Fe and Ni, work functions were 0.25 to 1.0 eV too low, and Fe's mean surface energy matched measurement; other magnets' are untested."}, "notes": ["The slab was started in the crystal's magnetic order, and no other was tried at the face.", "The surface stress is rough: in our test on one face of a metal, it went from 0.8 to 1.9 N/m with the mesh and the thickness.", "The moments are sizes, for each element's outermost atoms, however deep those lie. Each is within a sphere whose radius is about 0.4 of its atom's shortest bond, so a change in that bond at the face changes the value by that alone.", "The cut leaves half of one plane on each side, and a face that ends in a whole plane can have very different values.", "The cut breaks 17.3 Ti–Pt (2.72 to 2.74 Å), 17.3 Ti–Rh (2.72 Å), 12.9 Ti–Ti (2.85 to 2.90 Å), 8.6 Rh–Pt (2.88 Å) and 4.3 Rh–Rh (2.89 Å) bonds per nm², for the two new faces together.", "The slab is bare and stoichiometric. A learned potential (PET-OMat) chose its cut and starting positions, from which r²SCAN relaxed it, with its middle held. A reconstruction may have been missed, and no other thickness was tried.", "The values leave out spin–orbit coupling."], "caution": "The crystal's structure or ground state is in some doubt; see the notes after the results.", "structure": {"cell": {"a": 4.081, "b": 12.215, "c": 3.601}, "sites": [["Ti", "2a", 0, 0, 0], ["Ti", "4i", 0, 0.3312, 0], ["Rh", "4j", 0, 0.166, 0.5], ["Pt", "2c", 0.5, 0, 0.5]], "relaxed_in": "r²SCAN", "starting_structure": "a calculated one from the Alexandria database", "slab": {"atoms": 36, "thickness_A": 11.6, "surface_cell": {"a": 6.44, "b": 7.2, "gamma": 90.0}}}, "values": {"surface_energy_J_per_m2": 2.38, "work_function_eV": 4.12, "tensile_surface_stress_averaged_over_directions_N_per_m": 3.4, "outer_atoms_move_out_from_slab_middle_A": {"Pt": -0.22}, "moment_within_spheres_of_topmost_atoms_μB": {"Ti": {"least": 0.03, "greatest": 0.73}}, "their_moment_within_spheres_in_the_crystal_μB": {"Ti": 0.45}}, "ground_state": {"method": "r²SCAN", "program": "dft", "energy_above_hull_meV_per_atom": 28, "magnetic_order": "antiferromagnetic"}, "notes_on_the_results": {"notes": ["Another cut of this face gives 2.4 J/m², as the mean of its two sides.", "Another cut of this face gives 2.34 J/m², as the mean of its two sides.", "The remaining notes are on the crystal's structure and ground state.", "DFT often gives a metal weak moments that the real one lacks, so this one's may not be real."]}, "run_times": {"this_property": ["The learned potential PET-OMat, first guess at the structure, which DFT may not use (12 atoms): 13 s on 4 vCPUs (AMD EPYC).", "The learned potential PET-OMat, screening and relaxations of candidate slabs, 3 runs (at most 96 atoms): from 45 s (1 face) to 3.5 min (13 faces) on 16 vCPUs, summing to 5.0 min.", "r²SCAN relaxation in a fixed cell, 5 runs (spin-polarised, cell with vacuum): from 3.2 min (24 atoms, 45 k-points, 7 steps) to 14 min (36 atoms, 30 k-points, 11 steps) on 16 vCPUs (Intel Xeon), summing to 46 min.", "r²SCAN single point, 8 runs (spin-polarised): from 81 s (12 atoms, 1,232 k-points) to 11 min (36 atoms, 72 k-points, cell with vacuum) on 16 vCPUs (Intel Xeon), summing to 42 min.", "Together these used 25 vCPU-hours.", "These runs were for 5 cuts of its faces together."]}}